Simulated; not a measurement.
{"formula": "CoRhAs6", "space_group": "C2/m", "property": "band gap", "method": {"name": "HSE06, without phonons or spin–orbit coupling, but for the values that name the coupling", "program": "dft", "known_error": "In our tests on eight compounds of Cr, Fe, Co or Ni without moments, HSE06's gap was always wider than the measured one, by 0.5 to 2.3 eV, about as much as it lay above plain r²SCAN's."}, "notes": ["If this gap lies between the filled and the empty d levels of Co, HSE06 may overstate it, since in pyrite it sets such levels over 1 eV farther apart than GW does (Zhang and Jiang, 2021, Front. Chem. 9, 747972).", "The change that spin–orbit coupling makes to the gap is from HSE06 made self-consistent with it.", "The remaining notes are on the crystal's structure and ground state.", "r²SCAN puts the magnetic metals Cr, Fe and Co too low in energy beside many of their compounds, so one that has been made can seem unstable, most of all where that element is among its competing phases."], "caution": "Some of these results are doubtful; see the notes after them.", "structure": {"cell": {"a": 11.756, "b": 8.355, "c": 8.354, "beta": 134.68}, "sites": [["Co", "4e", 0.25, 0.25, 0], ["Rh", "4f", 0.25, 0.25, 0.5], ["As", "4i", 0.145, 0, 0.2943], ["As", "4i", 0.1507, 0, 0.9913], ["As", "8j", 0.0073, 0.3452, 0.6554], ["As", "8j", 0.1547, 0.3519, 0.1484]], "relaxed_in": "r²SCAN", "starting_structure": "a calculated one from the Alexandria database"}, "values": {"band_gap_eV": 0.21, "gap_type": "direct", "valence_top_at": "Γ", "conduction_bottom_at": "Γ", "least_direct_gap_eV": 0.21, "band_gap_with_spin_orbit_eV": 0.21, "least_direct_gap_with_spin_orbit_eV": 0.21}, "ground_state": {"method": "r²SCAN", "program": "dft", "energy_above_hull_meV_per_atom": 9, "band_gap_eV": 0.0, "magnetic_order": "none"}, "notes_on_the_results": {"notes": ["In so narrow a gap the coupling may have inverted the bands, which this calculation doesn't check.", "The remaining notes are on the crystal's structure and ground state.", "The ground state's bands, in r²SCAN, touch or overlap only slightly, and that functional can close a real gap."]}, "run_times": {"this_property": ["HSE06 single point with band energies, 9 runs (16 atoms): from 42 s (16 k-points, bands at 6 k-points) to 1.7 min (32 k-points, bands at 5 k-points) on 16 vCPUs (AMD EPYC), summing to 11 min.", "r²SCAN+SOC single point with band energies (16 atoms, 100 k-points, with a search for the band edges over many further k-points): 39 s on 16 vCPUs (AMD EPYC).", "HSE06+SOC single point with band energies, 4 runs (16 atoms, 32 k-points): from 4.8 min to 5.7 min (both of those: bands at 5 k-points) on 32 vCPUs (AMD EPYC), summing to 21 min.", "Together these used 15 vCPU-hours."]}}